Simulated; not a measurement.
{"material": "amorphous SiO₂/largely crystalline HfO₂ with an oxide layer of 50% In and 50% Ti", "family": "dipole layers between amorphous silica and largely crystalline hafnia", "design": {"dopant": "In", "codopant": "Ti", "share": 50}, "added_cations_1e14_per_cm2": {"In": 3.63, "Ti": 3.63}, "method": "Learned potentials made this structure. NEP89 quenched the two films, and PET-MAD relaxed them, and then, with every mass set to 25 u, melted the middle of the stack at 5000 K, held it at 3200 K for 4.5 ps, cooled it to 1400 K in 9 ps and then to 100 K, and relaxed it. r²SCAN at 500 eV (PAW, Γ point, dipole correction) then relaxed it for up to 12 steps, towards 0.12 eV/Å. Atoms tagged 0 stayed where the potentials put them, and those tagged 2 moved as one body. The undoped stacks' and crystalline oxides' values were calculated beforehand in the DFT code, with the same PAW files. A threshold shift is the vacuum step of a blank, which is the same stack with a layer of HfO₂, less this stack's.", "check_against_measurements": "This method missed its check: for six elements, differences between mean shifts were 0.32 V off, where 0.25 was allowed and predicting no change gives 0.44. That supports a large change's direction, and not its size. The other quantities are unchecked. No measured shift was compared for In. Measured with Ti alone, in other stacks: about +0.25 V for 1 nm of its oxide (Maeng et al., Applied Physics Letters 96, 082905, 2010).", "limits": "There is no silicon channel, gate metal or fixed charge, and the layer was put at the interface by hand. The potentials have no explicit long-range electrostatics. PET-MAD's energies favour large dipoles more than r²SCAN's do, so it probably exaggerates differences between layers. The slab's free faces can set its gap. The melt's height is fixed by an assumed volume for each oxide, which the added thickness mostly repeats.", "note": "This is one small glass. Its step scatters from glass to glass by 0.6 to 1.2 V, depending on the layer, so only the mean of many is a prediction. A state's shares are as the DFT code divides it among the atoms, and another division would give other shares.", "zero_of_the_shifts": "The blank only adds HfO₂ to HfO₂, which should shift nothing, yet its vacuum step lies 0.26 ± 0.05 V from that of the stack with no layer, for an unknown cause. So the zero of these shifts is unsure by about that much, and those from the blank were mostly more negative than the measured ones. This layer's mean shift is negative from the blank and positive from the stack with no layer, so the calculation doesn't show which way it moves a threshold.", "threshold_shift_of_all_cells_V": {"mean": -0.048, "standard_error": 0.059, "cells": 126, "mean_from_the_stack_with_no_layer": 0.223}, "r2SCAN": {"vacuum_step_hafnia_less_silica_eV": -0.926, "slab_gap_eV": 3.15, "highest_filled_state_shares": {"O": 0.95, "Si": 0.0, "Hf": 0.05, "Ti": 0.0, "In": 0.0}, "lowest_empty_state_shares": {"O": 0.22, "Si": 0.0, "Hf": 0.03, "Ti": 0.7, "In": 0.05}, "threshold_shift_V": -0.101, "largest_force_left_eV_per_angstrom": 0.055, "dopants": {"In": {"effective_coordination_number": 4.3, "oxygen_bond_angstrom": 2.096, "share_of_its_oxygens_on_Si": 0.37, "share_of_its_oxygens_on_Hf": 0.74}, "Ti": {"effective_coordination_number": 4.45, "oxygen_bond_angstrom": 1.892, "share_of_its_oxygens_on_Si": 0.1, "share_of_its_oxygens_on_Hf": 0.8}}, "Si_O_Si_bridges": 44, "oxygens_on_one_Si": 8, "O_O_bonds": 0}, "structure_from_the_learned_potentials": {"cell_angstrom": [10.5, 10.5, 29.0], "elements": "O Si O Si O O O O O O Si O Si O O O O Si O Si O O O Si O O Si O O O O Si Si Si O O Si O Si O O O O O O O Si Si Si O Si O Si Si O Si O O O O Si O Si Si O O O O O O Si O O Hf O O O O O O O Hf O O Hf O O Hf Hf Hf Hf O O O O O Hf O O O O O Hf O Hf Hf Hf O Hf O Hf Hf O O O Hf O Hf Hf O O O O Hf O O O O O O Hf O O Hf O O Hf O O Hf Hf O O O O O O O O Ti O O In In O In O O In Ti O O Ti O Ti O", "tags": "1000110001011011010110111001100111110001110011100010011110000100000001001121121222111222111222112121122121211221121121122122122221122211211222111111111111111111111111", "positions_angstrom": [[1.225, 3.237, 10.127], [8.499, 0.38, 6.466], [6.005, 5.307, 8.058], [9.253, 5.872, 7.001], [6.267, 0.994, 9.722], [6.712, 3.626, 10.18], [2.183, 1.842, 8.247], [8.112, 10.235, 7.909], [0.698, 2.908, 6.326], [6.619, 9.019, 9.612], [9.8, 2.844, 7.174], [8.763, 10.006, 10.7], [0.978, 1.885, 9.332], [5.594, 0.103, 7.44], [2.39, 5.029, 11.443], [7.859, 1.966, 16.091], [1.512, 9.627, 7.916], [7.692, 8.763, 10.83], [10.091, 1.973, 8.51], [9.665, 6.902, 9.823], [4.3, 4.335, 9.681], [7.318, 10.379, 5.454], [10.461, 5.518, 10.113], [3.979, 5.109, 11.079], [7.854, 3.877, 12.448], [7.854, 5.862, 6.169], [1.434, 7.113, 6.152], [0.16, 9.867, 12.456], [2.947, 8.572, 9.825], [1.994, 0.681, 5.886], [9.397, 4.352, 7.54], [9.986, 0.352, 11.351], [8.78, 3.231, 15.713], [0.904, 4.526, 10.997], [10.134, 7.466, 13.136], [7.192, 8.775, 12.378], [5.011, 2.874, 6.251], [5.503, 6.865, 5.951], [4.252, 7.87, 5.959], [8.306, 7.265, 10.631], [2.123, 8.059, 12.243], [0.716, 0.66, 10.334], [9.069, 6.907, 8.265], [4.816, 9.271, 5.243], [9.413, 1.729, 11.988], [4.244, 6.708, 11.118], [6.414, 3.515, 11.799], [2.5, 8.381, 8.307], [2.096, 2.129, 6.642], [8.59, 2.023, 6.444], [3.437, 8.102, 11.288], [5.71, 4.23, 5.67], [5.738, 3.947, 8.935], [0.519, 8.304, 12.082], [4.586, 5.536, 15.899], [9.305, 3.178, 12.722], [0.212, 7.998, 10.478], [1.685, 7.072, 7.771], [0.053, 6.23, 6.033], [9.991, 10.393, 6.16], [1.025, 9.971, 6.385], [4.068, 8.0, 14.33], [6.66, 10.376, 8.622], [6.28, 5.552, 6.457], [3.852, 8.416, 7.426], [5.303, 1.534, 5.369], [3.381, 3.003, 6.217], [5.571, 2.79, 7.796], [1.128, 8.597, 5.557], [0.021, 4.135, 12.279], [5.718, 0.02, 5.817], [2.946, 6.941, 5.466], [1.524, 8.677, 16.343], [6.489, 0.55, 16.023], [6.444, 9.177, 21.937], [8.157, 2.374, 19.266], [10.002, 5.548, 18.023], [6.442, 3.93, 21.938], [7.873, 4.604, 15.862], [8.195, 3.604, 23.749], [8.194, 8.856, 23.75], [4.692, 5.045, 22.232], [3.054, 3.882, 14.261], [9.933, 10.429, 17.972], [8.532, 9.052, 17.641], [9.943, 9.178, 21.934], [1.201, 1.162, 23.697], [8.193, 10.293, 22.224], [3.78, 1.78, 16.961], [6.392, 6.092, 16.213], [9.886, 1.203, 19.659], [9.946, 1.204, 21.743], [4.695, 1.162, 23.696], [2.94, 3.931, 21.939], [5.886, 2.128, 12.463], [8.222, 0.003, 20.152], [4.695, 10.292, 22.225], [3.098, 8.524, 18.613], [1.191, 3.602, 23.757], [9.41, 7.61, 16.311], [4.562, 10.156, 16.837], [6.444, 6.454, 21.747], [2.943, 7.708, 23.329], [1.236, 5.499, 20.052], [2.943, 2.455, 23.324], [1.024, 4.174, 18.138], [9.944, 2.458, 23.325], [5.195, 2.083, 15.434], [1.452, 9.709, 18.33], [1.189, 8.855, 23.751], [1.193, 5.043, 22.232], [9.858, 6.626, 19.725], [2.313, 5.927, 17.816], [2.946, 1.208, 21.737], [8.198, 7.736, 19.227], [3.135, 6.568, 19.601], [4.689, 3.602, 23.753], [6.543, 1.128, 19.551], [3.986, 2.199, 13.762], [9.946, 3.927, 21.938], [8.186, 1.165, 23.694], [6.587, 5.17, 18.048], [1.2, 6.415, 23.701], [1.192, 10.294, 22.224], [6.853, 10.251, 17.97], [2.948, 6.458, 21.744], [2.942, 9.183, 21.942], [9.943, 6.454, 21.747], [8.195, 6.414, 23.702], [8.243, 5.3, 20.11], [6.459, 6.489, 19.549], [6.442, 1.205, 21.738], [4.695, 8.852, 23.75], [6.444, 7.706, 23.329], [4.628, 5.319, 20.018], [2.284, 0.848, 17.781], [9.944, 7.71, 23.326], [6.135, 7.658, 17.597], [0.509, 2.832, 19.406], [6.441, 2.457, 23.322], [8.195, 5.044, 22.229], [4.694, 6.412, 23.706], [0.965, 10.397, 20.121], [5.345, 2.0, 18.187], [7.995, 9.646, 15.711], [4.557, 9.131, 11.882], [2.599, 3.499, 16.94], [4.943, 7.762, 19.866], [1.274, 5.864, 15.523], [0.664, 7.076, 16.729], [5.717, 10.187, 14.298], [5.112, 4.502, 12.126], [4.969, 0.62, 11.185], [8.649, 8.203, 14.293], [3.358, 1.356, 12.108], [8.315, 4.11, 18.244], [9.913, 3.322, 16.915], [0.36, 7.918, 18.573], [3.156, 9.498, 15.315], [2.89, 4.93, 15.706], [4.968, 10.319, 19.907], [2.922, 1.009, 15.013], [4.928, 9.096, 18.536], [9.497, 3.008, 14.303], [5.595, 8.586, 13.577], [6.757, 7.323, 14.594]]}, "structure_after_r2SCAN": {"cell_angstrom": [10.5, 10.5, 29.0], "elements": "O Si O Si O O O O O O Si O Si O O O O Si O Si O O O Si O O Si O O O O Si Si Si O O Si O Si O O O O O O O Si Si Si O Si O Si Si O Si O O O O Si O Si Si O O O O O O Si O O Hf O O O O O O O Hf O O Hf O O Hf Hf Hf Hf O O O O O Hf O O O O O Hf O Hf Hf Hf O Hf O Hf Hf O O O Hf O Hf Hf O O O O Hf O O O O O O Hf O O Hf O O Hf O O Hf Hf O O O O O O O O Ti O O In In O In O O In Ti O O Ti O Ti O", "tags": "1000110001011011010110111001100111110001110011100010011110000100000001001121121222111222111222112121122121211221121121122122122221122211211222111111111111111111111111", "positions_angstrom": [[1.21, 3.194, 10.148], [8.499, 0.38, 6.466], [6.005, 5.307, 8.058], [9.253, 5.872, 7.001], [6.31, 0.999, 9.717], [6.707, 3.618, 10.174], [2.183, 1.842, 8.247], [8.112, 10.235, 7.909], [0.698, 2.908, 6.326], [6.585, 9.002, 9.586], [9.8, 2.844, 7.174], [8.767, 9.951, 10.616], [0.979, 1.859, 9.328], [5.594, 0.103, 7.44], [2.362, 5.013, 11.418], [7.829, 1.918, 16.059], [1.512, 9.627, 7.916], [7.682, 8.736, 10.783], [10.091, 1.973, 8.51], [9.659, 6.879, 9.818], [4.294, 4.336, 9.669], [7.318, 10.379, 5.454], [10.444, 5.488, 10.096], [3.955, 5.067, 11.085], [7.823, 3.818, 12.446], [7.854, 5.862, 6.169], [1.434, 7.113, 6.152], [0.126, 9.844, 12.411], [2.95, 8.522, 9.822], [1.994, 0.681, 5.886], [9.397, 4.352, 7.54], [9.973, 0.309, 11.275], [8.778, 3.13, 15.593], [0.878, 4.497, 10.99], [10.113, 7.426, 13.066], [7.195, 8.773, 12.33], [5.011, 2.874, 6.251], [5.503, 6.865, 5.951], [4.252, 7.87, 5.959], [8.29, 7.233, 10.609], [2.105, 8.05, 12.231], [0.726, 0.597, 10.284], [9.069, 6.907, 8.265], [4.816, 9.271, 5.243], [9.377, 1.705, 11.837], [4.237, 6.662, 11.167], [6.395, 3.448, 11.781], [2.5, 8.381, 8.307], [2.096, 2.129, 6.642], [8.59, 2.023, 6.444], [3.426, 8.06, 11.29], [5.71, 4.23, 5.67], [5.738, 3.947, 8.935], [0.503, 8.282, 12.045], [4.576, 5.393, 15.658], [9.28, 3.106, 12.65], [0.215, 7.975, 10.44], [1.685, 7.072, 7.771], [0.053, 6.23, 6.033], [9.991, 10.393, 6.16], [1.025, 9.971, 6.385], [4.057, 7.879, 14.226], [6.66, 10.376, 8.622], [6.28, 5.552, 6.457], [3.852, 8.416, 7.426], [5.303, 1.534, 5.369], [3.381, 3.003, 6.217], [5.571, 2.79, 7.796], [1.128, 8.597, 5.557], [-0.024, 4.108, 12.259], [5.718, 0.02, 5.817], [2.946, 6.941, 5.466], [1.491, 8.592, 16.186], [6.455, 0.493, 15.982], [6.438, 9.057, 21.742], [8.142, 2.263, 19.159], [10.006, 5.487, 17.829], [6.435, 3.81, 21.743], [7.9, 4.522, 15.667], [8.188, 3.484, 23.554], [8.187, 8.736, 23.555], [4.685, 4.925, 22.037], [2.946, 3.787, 14.115], [9.964, 10.435, 17.771], [8.63, 8.98, 17.525], [9.936, 9.058, 21.739], [1.194, 1.042, 23.502], [8.186, 10.173, 22.029], [3.748, 1.688, 16.791], [6.365, 5.954, 16.04], [9.904, 1.13, 19.481], [9.939, 1.084, 21.548], [4.688, 1.042, 23.501], [2.934, 3.812, 21.744], [5.878, 2.044, 12.403], [8.251, -0.146, 19.935], [4.688, 10.172, 22.03], [3.045, 8.411, 18.489], [1.184, 3.482, 23.562], [9.378, 7.529, 16.143], [4.49, 10.032, 16.704], [6.437, 6.335, 21.552], [2.936, 7.588, 23.133], [1.217, 5.425, 19.854], [2.936, 2.335, 23.129], [1.01, 4.092, 17.978], [9.937, 2.338, 23.13], [5.163, 1.998, 15.254], [1.448, 9.635, 18.143], [1.182, 8.735, 23.556], [1.186, 4.923, 22.036], [9.814, 6.545, 19.532], [2.267, 5.877, 17.616], [2.939, 1.088, 21.542], [8.125, 7.599, 19.016], [3.118, 6.473, 19.425], [4.682, 3.482, 23.557], [6.567, 0.947, 19.376], [3.936, 2.145, 13.623], [9.94, 3.807, 21.743], [8.179, 1.045, 23.499], [6.567, 5.009, 17.86], [1.193, 6.295, 23.506], [1.185, 10.174, 22.028], [6.821, 10.017, 17.853], [2.941, 6.338, 21.549], [2.935, 9.063, 21.747], [9.936, 6.334, 21.552], [8.188, 6.294, 23.507], [8.233, 5.189, 19.913], [6.414, 6.358, 19.345], [6.435, 1.085, 21.543], [4.688, 8.732, 23.555], [6.437, 7.586, 23.134], [4.598, 5.2, 19.8], [2.244, 0.804, 17.632], [9.937, 7.59, 23.131], [5.962, 7.446, 17.437], [0.504, 2.771, 19.266], [6.434, 2.337, 23.127], [8.188, 4.924, 22.034], [4.687, 6.292, 23.511], [0.96, 10.294, 19.938], [5.462, 1.752, 17.865], [8.016, 9.622, 15.636], [4.548, 9.097, 11.846], [2.619, 3.435, 16.815], [4.917, 7.662, 19.73], [1.236, 5.787, 15.328], [0.626, 6.967, 16.544], [5.706, 10.078, 14.264], [5.066, 4.405, 12.124], [4.977, 0.546, 11.121], [8.615, 8.201, 14.19], [3.336, 1.328, 11.947], [8.3, 3.973, 18.092], [9.931, 3.238, 16.775], [0.185, 7.935, 18.376], [3.122, 9.406, 15.161], [2.853, 4.85, 15.541], [4.948, 10.218, 19.741], [2.894, 0.931, 14.874], [4.912, 8.964, 18.371], [9.488, 2.796, 14.203], [5.589, 8.496, 13.521], [6.758, 7.236, 14.479]]}, "run_times": ["melt and quench of 2 cells with the learned potential PET-MAD, 64 runs (166 atoms): 2,006 to 6,057 s each on 4 vCPUs (AMD EPYC, Intel Xeon).", "r²SCAN relaxation, 127 runs (166 atoms): 87 to 971 s each on 16 vCPUs (AMD EPYC, Intel Xeon).", "HSE06 single point, 4 runs (166 atoms): 554 to 1,938 s each on 16 vCPUs (AMD EPYC, Intel Xeon)."]}